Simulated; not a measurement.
{"formula": "Y4PTe2Se", "space_group": "P2/m", "property": "optical response and colour of a metal", "method": {"name": "r²SCAN+rVV10", "program": "dft", "known_error": "In our tests on 21 metals, its reflectance near 633 nm missed the measured one by 4 percentage points in the median, but by 19 to 28 in copper, TiN and AuAl₂, and in an earlier test by 38 in VN."}, "notes": ["The spectrum is that of independent particles, without local fields or spin–orbit coupling. The free electrons' damping isn't calculated, but taken as 0.1 eV. The transitions between bands are smeared by 0.1 eV, and their lifetimes, which would smooth peaks and dips, are left out.", "A reflectance is a flat surface's at normal incidence, and the colour is that of its mirror reflection in daylight. They and ε are means over polarisations. The film is free-standing and has that mean ε, and the sunlight is AM1.5G. The sphere is far smaller than the wavelength, and a value for a range is a mean over photon energy. The dip is the lowest clear local minimum from 390 to 750 nm, and its place is only rough.", "The lowest plasmon is taken as the first energy at which ε₁ rises through zero with an ε₂ under 2, or under 5 if that zero is sharp. The strongest peak of energy loss can lie far higher. Over 8 eV ε₁ often grazes zero, so the plasmon can be many eV wide, and another zero could have counted. Its energy hasn't been tested against measurement."], "structure": {"cell": {"a": 7.185, "b": 4.135, "c": 7.395, "beta": 108.77}, "sites": [["Y", "2m", 0.2483, 0, 0.7853], ["Y", "2n", 0.2253, 0.5, 0.2105], ["P", "1a", 0, 0, 0], ["Te", "1f", 0, 0.5, 0.5], ["Te", "1g", 0.5, 0, 0.5], ["Se", "1e", 0.5, 0.5, 0]], "relaxed_in": "r²SCAN+rVV10", "starting_structure": "a calculated one from the Alexandria database"}, "values": {"unscreened_plasma_energy_of_free_electrons_eV": 3.29, "least_unscreened_plasma_energy_over_polarisations_eV": 2.41, "polarisation_of_plasmon_and_onset": "in the direction in which the crystal conducts best", "lowest_plasmon_eV": 16.41, "interband_onset_eV": null, "reflectance_percent": {"450 nm": 22, "550 nm": 26, "633 nm": 30, "650 nm": 34}, "permittivity_at_633_nm": {"ε1": 0.68, "ε2": 6.4}, "dip_in_reflectance": {"wavelength_nm": 420, "reflectance_percent": 22}, "interband_ε2": {"0.5 eV": 49, "0.75 eV": 18, "1 eV": 8.3, "1.25 eV": 6.5, "1.5 eV": 11, "2 eV": 6.1, "3 eV": 4.4, "5 eV": 9.3}, "colour_CIELAB": {"L*": 58, "a*": 4, "b*": 6, "C*": 7}, "sunlight_absorbed_by_an_opaque_piece_percent": 56, "daylight_through_a_10_nm_film_percent": 57, "width_of_hyperbolic_range_eV": 0.67, "absorption_of_a_small_sphere_in_water_um2_per_um3": {"400 to 700 nm": 20, "700 to 1350 nm": 13}, "mean_interband_ε2_from_800_to_2500_nm": 15}, "ground_state": {"method": "r²SCAN+rVV10", "program": "dft", "energy_above_hull_meV_per_atom": 8, "magnetic_order": "none"}, "notes_on_the_results": {"notes": ["The free electrons' plasma energy is 3.29 eV (3.7 along a, 3.6 along b and 2.4 perpendicular to the ab plane). The plasmon is given for light polarised in the direction in which the crystal conducts best. That polarisation's ε₁ first rises through zero at 1.93 eV, but with an ε₂ of 3.6 that is too damped to count as a plasmon. With such a loss a zero counts only if its width is under a fifth of its energy, and this one's width is 0.51 eV. The lowest zero that is sharp, or has little loss, is the plasmon at 16.41 eV.", "Up to 8 eV, the mean ε₂ of the transitions between bands has local peaks of 50 at 0.4 eV, 11 at 1.6 eV and 9.4 at 4.7 eV. For light polarised in the direction in which the crystal conducts best, the ε₂ of the transitions between bands is already over 1 at 0.3 eV, the lowest energy that is looked at, so no onset is given. A clear window, in which it stays under 1 just above the plasmon, is looked for only where the plasmon lies under 5 eV.", "At 633 nm, by axis, ε is 0.18 + 5.6i at 24° from a, 0.30 + 3.6i along b and 1.6 + 9.9i at 43° from c. Depending on the polarisation, the reflectance runs from 22 to 44%, a contrast of 21 points by the unrounded values.", "Between 0.5 and 5 eV, a small sphere of it in water absorbs with its most prominent peak at 1.80 eV, where its cross-section for each volume is 29 μm² per μm³ and ε is −1.6 + 4.2i for the polarisation that absorbs most. By 5 eV that cross-section has risen further, to 37. The sphere's plasmon needs ε₁ near −3.5 and a small ε₂.", "From 0.79 eV to 1.46 eV the crystal is hyperbolic: ε₁ is negative for one polarisation and positive for another, and in both larger in size than ε₂. The loss matters least at 1.16 eV, where ε is −15 + 6.9i along b and 15 + 3.7i perpendicular to the ab plane. Its lower end is set by the positive ε₁, and just beyond it ε is 3.8 + 4.3i perpendicular to the ab plane. Its upper end is set by the negative ε₁, and just beyond it ε is −4.5 + 4.6i along b."]}, "run_times": {"this_property": ["r²SCAN+rVV10 single point with independent-particle optics (8 atoms, 288 k-points, 144-point k-mesh for the optics, 127 bands, k·p interpolation between the k-points): 38 s on 16 vCPUs (AMD EPYC)."]}}